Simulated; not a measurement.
{"fragment": "CH2CH2OH", "formula": "C2H5O", "covered_by": "PF3*, 3 in the cell, or 2.9 a nm²", "face": "Ir(111)", "about": "Part of a network of reactions for the thermal atomic layer deposition of Ir on itself. The slab was cut from the crystal at rev-vdW-DF2's lattice (a = 3.859 Å), and is 11.1 Å thick, with its lowest 67% of atoms held. In rev-vdW-DF2's tests of this slab with Cl, CO and an adatom, a finer k-mesh than the energies' moved an energy of adsorption by up to 0.02 eV (1.0%), a wider cell (where the site was the same) by 0.05 eV (2.3%), and more held layers by 0.06 eV (2.9%), where the percentages are of those energies' mean size.", "method": "Plane-wave PAW DFT in our DFT code. rev-vdW-DF2 made the structures and vibrations, from starts that learned potentials proposed, and r²SCAN+rVV10, optB88-vdW and RPBE are single points on those structures. optB88-vdW is close kin to rev-vdW-DF2, so their agreement shows little. RPBE has no dispersion, so it binds large fragments too weakly, to the slab and to each other. A star marks what is adsorbed. Energies are electronic, with no zero-point energy unless they say so. PET-MAD ran with D3 dispersion. The slab is Ir96, with its lowest 64 atoms held, in a cell of 1.03 nm² by 27.5 Å, with a dipole correction. Its k-mesh is 2×2 shifted for structures and 3×3 shifted for energies, which are extrapolated from a Gaussian smearing of 0.2 eV. Each energy had a search for lower electronic states. rev-vdW-DF2's also tested for a magnet, and the other methods have spin only where it found one. In a bond or a structure the slab's atoms are marked (s) and the layer's (l), and z is from the slab's highest atom under the layer alone. Atoms count as bonded within 1.22 times the sum of their covalent radii plus 0.1 Å, and hollows of different stacking aren't told apart. Wavenumbers are with the slab held still, so by the reduced mass the stretch of a bond to one of its atoms is too low, by up to about half where that atom is much the lighter. The layer is held still too, so the stretch of a heavy atom's bond to one of its light atoms can be several times too low. The layer's copies are spectators, and whatever the equation names is added to them. Every structure has that same count, which stay whole on the slab but are arranged anew, and its energy is taken against the layer alone, as its own search arranged it, which needn't be the lowest way. What is added can squeeze the spectators into the rest of a small cell, which can cost more than on a wide face at this coverage. Only a metal atom that is added, bare or in a complex, may bond to spectators, and not if one of its ligands is their like. Any other bond to one counts as another species, and so as another step. Whether such a layer would form, or last at a process's temperature, isn't tested here.", "the_layer_alone_in_rev-vdW-DF2": {"copies_by_their_bonds": {"P to 1 Ir": 3}}, "known_errors": ["Against 9 binding energies of H, O and small molecules on Ru, Rh and Ir, derived from measurements, the mean absolute error was 0.33 eV (29% of the mean size) in rev-vdW-DF2, 0.49 (43%) in r²SCAN+rVV10, 0.33 (29%) in optB88-vdW and 0.29 (25%) in RPBE. In rev-vdW-DF2, all of them were too strong. RPBE's error is mostly that of NH₃ and two alkanes, which it binds too weakly or not at all. In rev-vdW-DF2, 7 differences between them of over 0.2 eV (0.61 on average) were 25% off, and 100% had the right sign. So rev-vdW-DF2 missed our pass mark (0.2 eV and 25%, with differences under 50% off and 85% right in sign). Trends between faces are barely tested. No measured case had a halogen, a precursor or a large ligand, or was on Mo or a compound.", "That check is of clean faces. Among spectators only two values were checked, water's binding among O on Ru and CO's barrier to burning among O on Rh (with 0.44 of a layer, against the measured 0.5), and the mean absolute error was 0.18 eV (20% of the mean size) in rev-vdW-DF2, 0.33 (37%) in r²SCAN+rVV10, 0.18 (21%) in optB88-vdW and 0.27 (30%) in RPBE. These are too few for a pass.", "A lower arrangement may exist. A fragment that is no step's reactant has seldom had such a start.", "Of 161 random states and tops on covered faces, a search twice as long from another seed found one lower by over 0.1 eV for 29 (18%), by 1.12 eV at most, and only a higher one for 25. It found one for 1 of the 2 that had none.", "In 14 random cases with no spin in the narrower cells, VASP's r²SCAN+rVV10 gave the saddles' heights over their two ends within 0.008 eV of this program's on average (1.0% of their mean size), and 0.04 eV at worst."], "search": "The learned potential PET-MAD relaxed 72 starts, and then 32 changes to the lowest. Some were set aside, as it broke up (5 starts). Another learned potential relaxed the lowest again. DFT relaxed 5 of the proposed structures.", "reaction": "2 CH4(g) + H2O(g) → CH2CH2OH* + 2.5 H2(g)", "its_energy_eV": {"covered": {"rev-vdW-DF2": 1.15, "r²SCAN+rVV10": 1.12, "optB88-vdW": 1.07, "RPBE": 2.6, "range": "1.53 eV, 103% of their mean size (0.08 eV without RPBE)", "signs": "agree"}, "clean": {"rev-vdW-DF2": 1.15, "r²SCAN+rVV10": 1.1, "optB88-vdW": 1.13, "RPBE": 2.41}}, "rise_from_the_clean_face_eV": {"rev-vdW-DF2": 0.0, "r²SCAN+rVV10": 0.02, "optB88-vdW": -0.06, "RPBE": 0.19, "range": "0.25 eV, of values near zero (0.08 eV without RPBE)", "signs": "differ, but only by RPBE's"}, "in_rev-vdW-DF2": {"bonded": "C to 1 Ir; O to 1 Ir", "bonded_on_the_clean_face": "C to 1 Ir; O to 1 Ir", "bonds_to_the_slab_Å": {"C1–Ir(s)": [2.12], "O7–Ir(s)": [2.24]}, "own_bonds_Å": {"C1–H2": 1.1, "C1–H3": 1.1, "C1–C4": 1.51, "C4–H5": 1.1, "C4–H6": 1.1, "C4–O7": 1.47, "O7–H8": 0.98}, "bader_charge_e": -0.03, "bader_charges_e": {"C1": -0.12, "H2": 0.03, "H3": 0.02, "C4": 0.42, "H5": 0.03, "H6": 0.04, "O7": -1.01, "H8": 0.56}, "work_function_eV": {"the_layer_alone": 5.55, "with_it": 5.05}, "wavenumbers_cm-1": "108 148 159 252 281 417 495 590 707 847 906 995 1066 1102 1212 1282 1339 1394 1417 2915 2943 2975 2995 3491", "to_the_nearest_spectators_Å": ["H6–F(l) 2.51", "H3–F(l) 2.54", "O7–P(l) 3.12"], "structure_Å": "C1 0.00 0.00 2.02; H2 -0.18 1.03 2.38; H3 1.00 -0.31 2.38; C4 -1.07 -0.90 2.60; H5 -0.94 -1.03 3.69; H6 -2.08 -0.53 2.40; O7 -1.06 -2.25 2.03; H8 -0.16 -2.63 2.13; Ir(s) 0.05 0.05 -0.10; Ir(s) -1.31 -2.32 -0.20; F(l) -2.86 1.79 2.96; F(l) 2.80 -2.00 2.92; P(l) -2.80 -4.83 2.15"}, "run_times": ["a search for a fragment's layers with the learned potential PET-MAD (128 atoms): 2,328 s on 16 vCPUs (AMD EPYC).", "anneals by molecular dynamics, and relaxations with a learned potential, and not DFT (108 atoms): 124 s on one shared H100.", "relaxations with a learned potential, and not DFT, 2 runs (108 to 116 atoms): 2 s each on one shared H100.", "rev-vdW-DF2 relaxation of a slab in our DFT code, 10 runs (108 to 116 atoms): 72 to 326 s each on 16 vCPUs (AMD EPYC, Intel Xeon).", "rev-vdW-DF2 single point on a slab in our DFT code, with a search for lower electronic states, 3 runs (108 to 116 atoms): 36 to 504 s each on 16 vCPUs (AMD EPYC).", "a search for a fragment's poses with the learned potential PET-MAD (104 atoms): 1,037 s on 16 vCPUs (AMD EPYC).", "a search for a fragment's poses among spectators with the learned potential PET-MAD (116 atoms): 728 s on 16 vCPUs (Intel Xeon).", "r²SCAN+rVV10 single point on a slab in our DFT code, with a search for lower electronic states, 2 runs (108 to 116 atoms): 253 to 608 s each on 16 vCPUs (AMD EPYC, Intel Xeon).", "optB88-vdW single point on a slab in our DFT code, with a search for lower electronic states, 2 runs (108 to 116 atoms): 64 to 106 s each on 16 vCPUs (AMD EPYC).", "RPBE single point on a slab in our DFT code, with a search for lower electronic states, 2 runs (108 to 116 atoms): 71 to 425 s each on 16 vCPUs (AMD EPYC, Intel Xeon).", "rev-vdW-DF2 force constants of an adsorbate by finite differences in our DFT code, 2 runs (116 atoms): 593 to 730 s each on 16 vCPUs (AMD EPYC)."]}